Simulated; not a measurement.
{"formula": "Sr2RhPtAl4", "space_group": "Amm2", "property": "Bader charges", "method": {"name": "r²SCAN, with Bader's analysis of the density", "program": "our DFT code", "known_error": "In our tests on over 100 crystals, our DFT code's and VASP's mean charges of an element differed by 0.01 e in the median, and by about 0.3 e at most, in perchlorates, where our DFT code's match a calculation with all the electrons."}, "notes": ["Sites are numbered by element in the order of the structure's list, and are given only where an element's atoms differ by 0.05 e or more.", "A Bader charge is not an oxidation state: in a salt it's usually smaller, and in an alloy it also counts how the atoms share the space.", "Our own script averages the atoms' charges, and gives any maximum of the density on a bond between two like atoms of a non-metal or metalloid to those atoms.", "Electrons between the atoms, as in an electride, count as an atom's unless the density has a maximum there.", "The values leave out spin–orbit coupling."], "values": {"mean_charges_e": {"Sr": 1.35, "Rh": -3.6, "Pt": -3.79, "Al": 1.17}, "charges_of_unlike_sites_e": {"Al1": 1.14, "Al2": 1.2}, "mean_basin_volumes_Å3": {"Sr": 20.5, "Rh": 36.9, "Pt": 39.4, "Al": 15.2}}, "structure": {"cell": {"a": 7.347, "b": 4.232, "c": 11.454}, "sites": [["Sr", "2a", 0, 0, 0], ["Sr", "2b", 0.5, 0, 0.0951], ["Rh", "2a", 0, 0, 0.2648], ["Pt", "2b", 0.5, 0, 0.8269], ["Al", "4c", 0.1852, 0, 0.7308], ["Al", "4c", 0.3091, 0, 0.3621]], "relaxed_in": "r²SCAN", "starting_structure": "a calculated one from the Open Quantum Materials Database"}, "ground_state": {"method": "r²SCAN", "program": "our DFT code", "energy_above_hull_meV_per_atom": 13, "magnetic_order": "none"}, "run_times": {"this_property": ["Our DFT code, r²SCAN single point with Bader charges (8 atoms, 540 k-points): 33 s on 4 vCPUs (AMD EPYC)."]}}